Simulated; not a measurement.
{"formula": "Cr2GaC", "space_group": "P6_3/mmc", "property": "relaxed structure and ground state", "method": {"name": "PBE+D3", "program": "dft", "in_general": "The crystal is relaxed with density functional theory in a plane-wave PAW code, using PBE+D3, with spin. That is PBE, a GGA functional, with the D3(BJ) correction for dispersion forces. DFT starts from a learned potential's guess (PET-MAD or PET-OMat) where that lies near the starting structure, and from the starting structure too where the guess goes far. A few collinear magnetic orders are tried wherever a moment survives, and the relaxation keeps the starting symmetry unless such an order lowers it. All this is at 0 K, for perfectly ordered crystals, without zero-point energy, spin–orbit coupling or a Hubbard U."}, "values": {"volume_Å3_per_atom": 10.87, "density_g_per_cm3": 7.1, "formation_energy_eV_per_atom": -0.17, "band_gap_eV": 0.0, "magnetic_order": "antiferromagnetic", "net_spin_moment_μB_per_formula_unit": 0.0, "largest_atomic_spin_moment_μB": 0.51}, "structure": {"cell": {"a": 2.843, "c": 12.415}, "sites": [["Cr", "4f", "1/3", "2/3", 0.5854], ["Ga", "2c", "1/3", "2/3", 0.25], ["C", "2a", 0, 0, 0]], "relaxed_in": "PBE+D3", "starting_structure": "a calculated one from the Materials Project", "before_relaxation": {"space_group": "P6_3/mmc", "cell": {"a": 2.843, "c": 12.421}, "sites": [["Cr", "4f", "1/3", "2/3", 0.5855], ["Ga", "2c", "1/3", "2/3", 0.25], ["C", "2a", 0, 0, 0]]}}, "notes_on_the_results": {"notes": ["Relaxed Cr₂GaC: space group P6_3/mmc, 8 atoms in the primitive cell, 10.87 Å³ per atom, 7.10 g/cm³", "Neighbours: Cr has 3 C at 1.95 Å, 3 Ga at 2.62 Å and 9 Cr (3 at 2.68 and 6 at 2.84 Å). Ga has 6 Cr at 2.62 Å and 6 Ga at 2.84 Å [anticuboctahedron]. C has 6 Cr at 1.95 Å [CCr₆ octahedron, angles 87 to 93°].", "Formation energy: −0.170 eV per atom, from antiferromagnetic bcc Cr (space group Im-3m), α-Ga (space group Cmce) and graphite (space group P6_3/mmc).", "Magnetism: antiferromagnetic, with no net moment. Spins are opposed in 2/3 of the Cr–Cr pairs at 2.68 Å and in 2/3 at 2.84 Å. The spins form alternating (110) layers, 1.4 Å apart. The moments within atomic spheres, whose radii are about 0.4 of each atom's shortest bond and so grow with it, are Cr ±0.51 μB. DFT often gives a metal weak moments that the real one lacks, so these may not be real.", "This is the lowest state found from 16 collinear starts. On the structure relaxed from parallel spins, rougher runs with fewer k-points give the states these energies in meV per Cr, by the share of Cr–Cr pairs that are opposed: this order (2/3 at 2.68 Å), −3.8; no moments, 0. With each relaxed and with the full k-points, this state lies 4.5 meV per Cr below the state without moments.", "Band gap (PBE+D3): none, so it is a metal. The density of states at the Fermi level, averaged over about 0.1 eV, is 0.68 per eV per atom."]}, "run_times": {"this_calculation": ["PBE+D3 single point, 18 runs: from 5 s (8 atoms, 128 k-points, spin-polarised) to 29 s (16 atoms, 216 k-points, spin-polarised, light settings) on 4 vCPUs, summing to 4.2 min.", "PBE+D3 single point, 2 runs (16 atoms, spin-polarised): 14 s (504 k-points) and 18 s (600 k-points) on 16 vCPUs (AMD EPYC).", "PBE+D3 relaxation, 4 runs (8 atoms, 507 k-points): from 8 s (6 steps) to 20 s (spin-polarised, 8 steps) on 4 vCPUs (Intel Xeon), summing to 53 s.", "PBE+D3 relaxation, 3 runs (16 atoms, spin-polarised): from 13 s (180 k-points, 7 steps) to 52 s (224 k-points, 6 steps) on 16 vCPUs (AMD EPYC), summing to 82 s.", "PBE+D3 single point (8 atoms, 432 k-points, spin-polarised, light settings): 16 s on 4 vCPUs (AMD EPYC).", "PBE+D3 single point with band energies (16 atoms, 600 k-points, bands at 242 k-points, spin-polarised): 32 s on 16 vCPUs (AMD EPYC).", "s-dftd3, D3 dispersion energies at several volumes (8 atoms): 1 s on 4 vCPUs (Intel Xeon).", "Together these used 60 vCPU-minutes."]}}